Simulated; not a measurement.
{"formula": "NaInGe2O6", "space_group": "C2/c", "property": "spin–orbit splittings at the band edges", "method": {"name": "r²SCAN with spin–orbit coupling", "program": "dft", "known_error": "In our tests on 11 semiconductors with no atom heavier than tellurium, r²SCAN's split-off energies were typically 5% under the measured ones (in Carrier and Wei, arXiv:cond-mat/0403409), while its gaps are usually too narrow, and its spin splittings have had only one test against measurement (Sakano et al., arXiv:1205.3005)."}, "notes": ["The bands, and so the gap, were made self-consistent with spin–orbit coupling, with no atom moved.", "The crystal has an inversion, which with time reversal keeps every level twofold, so no band's spins are split.", "Coordinates of k are in the reciprocal axes of the conventional cell.", "The remaining notes are on the crystal's structure and ground state.", "The gap in r²SCAN is typically 20 to 30% too narrow, by our tests."], "structure": {"cell": {"a": 10.258, "b": 9.156, "c": 5.605, "beta": 107.2}, "sites": [["Na", "4e", 0, 0.1956, 0.25], ["In", "4e", 0, 0.6006, 0.25], ["Ge", "8f", 0.2089, 0.091, 0.7539], ["O", "8f", 0.1124, 0.4169, 0.1435], ["O", "8f", 0.1403, 0.0206, 0.9856], ["O", "8f", 0.1426, 0.2613, 0.6645]], "relaxed_in": "r²SCAN", "starting_structure": "a measured one from the Crystallography Open Database"}, "values": {"r²SCAN_gap_without_the_coupling_eV": 3.28, "r²SCAN_gap_with_the_coupling_eV": 3.28, "valence_top_at": "zone-boundary point k = (1, 0, 0)", "conduction_bottom_at": "Γ", "valence_spin_splitting_meV": 0, "valence_spin_splitting_coefficient_α_eV_Å": 0, "conduction_spin_splitting_meV": 0, "conduction_spin_splitting_coefficient_α_eV_Å": 0}, "ground_state": {"method": "r²SCAN", "program": "dft", "energy_above_hull_meV_per_atom": 0, "magnetic_order": "none"}, "notes_on_the_results": {"notes": ["Without the coupling, neither edge is a threefold level that lies clear of the other bands, so no split-off energy is given."]}, "run_times": {"this_property": ["r²SCAN+SOC single point with band energies (20 atoms, 36 k-points, with a search for the band edges over many further k-points): 16 s on 16 vCPUs (AMD EPYC)."]}}